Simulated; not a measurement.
{"formula": "La6CP2S3", "space_group": "C2/m", "property": "plasma frequency and Fermi velocity", "method": {"name": "r²SCAN+rVV10", "program": "The DFT code and BoltzTraP2 26.3.1", "known_error": "In our tests on 28 metals, its plasma frequencies missed the measured ones by 13% in the median and were mostly too high, most of all in the magnets Fe and FeSn, at 1.7 and 2.6 times the measured."}, "notes": ["BoltzTraP2 interpolated the bands from 557 irreducible k-points. The sums over the Fermi surface are at 300 K, without spin–orbit coupling. The plasma frequency is Drude's, unscreened. All electrons are taken to have one mean free path λ, which isn't calculated. Correlations that make electrons heavier are left out."], "values": {"plasma_frequency_eV": 3.52, "rms_fermi_velocity_1e5_m_per_s": 6.3, "resistivity_times_mean_free_path_1e-16_ohm_m2": 25.9, "lowest_plasma_frequency_eV": 3.38, "highest_plasma_frequency_eV": 3.63, "resistivity_times_mean_free_path_along_best_axis_1e-16_ohm_m2": 23.6, "resistivity_times_mean_free_path_along_worst_axis_1e-16_ohm_m2": 28.6}, "structure": {"cell": {"a": 18.162, "b": 4.133, "c": 8.393, "beta": 103.67}, "sites": [["La", "4i", 0.155, 0, 0.0793], ["La", "4i", 0.1664, 0, 0.5811], ["La", "4i", 0.5, 0, 0.7773], ["C", "2a", 0, 0, 0], ["P", "4i", 0.3339, 0, 0.667], ["S", "2c", 0, 0, 0.5], ["S", "4i", 0.3313, 0, 0.1655]], "relaxed_in": "r²SCAN+rVV10", "starting_structure": "a calculated one from the Alexandria database"}, "ground_state": {"method": "r²SCAN+rVV10", "program": "dft", "energy_above_hull_meV_per_atom": 34, "magnetic_order": "none"}, "notes_on_the_results": {"notes": ["The plasma frequency is 3.63 eV along b, 3.54 at 32° from the normal to the ab plane and 3.38 at 10° from [10−1], with a root mean square of 3.52. On their own k-mesh, these sums have 0.30 states per eV and atom at the Fermi level.", "The resistivity times λ is 23.6 × 10⁻¹⁶ Ω m² along b, 25.8 at 22° from the normal to the ab plane and 28.6 along [10−1], with a harmonic mean of 25.9."]}, "run_times": {"this_property": ["r²SCAN+rVV10 single point with band energies, 5 runs (12 atoms, 160 k-points): from 17 s (bands at 85 k-points) to 30 s (bands at 320 k-points) on 16 vCPUs (AMD EPYC), summing to 2.1 min.", "BoltzTraP2, band interpolation and Boltzmann transport, 3 runs (12 atoms, 4 bands): from 4 s (85 irreducible k-points) to 5 s (557 irreducible k-points) on 4 vCPUs (AMD EPYC), summing to 13 s.", "Together these used 34 vCPU-minutes."]}}